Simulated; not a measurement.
{"formula": "Fr2RaAm2O7", "space_group": "I4/mmm", "property": "effective masses", "method": {"name": "r²SCAN without spin–orbit coupling or phonons, as the bare bands' conductivity masses, averaged over each edge's carriers at 300 K", "program": "The DFT code and BoltzTraP2 26.3.1"}, "notes": ["A carrier's mass is the harmonic mean over directions.", "The distance to the next band is the least at one k-point, among the states within 0.1 eV of the edge.", "The masses are averaged over magnetic domains.", "The moments are held in their order, which a real crystal may have lost at 300 K. Another order, even of nearly the same energy, can halve or double a heavy mass.", "Values are capped at 50 mₑ. A heavier mass is only rough, and the interpolation's noise can make it far too light.", "In reality an actinide's 5f bands are much changed by spin–orbit coupling and by correlation, which are left out, so the figures for any edge that is made of them are only a rough guide.", "The remaining notes are on the crystal's structure and ground state.", "Nearly all the compounds of Am, Fr and Ra from which the hull is built are copies of like elements' compounds, so a missing competing phase is likelier than usual.", "A partly filled 5f shell has several states in r²SCAN, and a calculation can end in one that is up to 0.1 eV per atom above the lowest, with another gap and another ranking of the magnetic orders. In our tests against measurement, r²SCAN bound trivalent americium too weakly, by about 0.8 eV for each Am atom, and tetravalent by 0.4. So it can make americium divalent where it really isn't.", "The ground state's moments on americium are the spins alone, without the orbital moments that spin–orbit coupling brings. In trivalent americium, the usual kind, the orbital moment cancels the spin, so americium may really have no moment.", "r²SCAN puts the filled 5f levels of americium too high and the empty ones too low, so the real gap may be much wider than r²SCAN's, as it was by 1.5 to 2 eV in our tests of three dioxides.", "With spin–orbit coupling a gap in r²SCAN is usually too narrow, so it needn't be nearer the real one than the gap without.", "r²SCAN can choose the wrong magnetic order, or give one to a crystal that really has none."], "caution": "Some of these results are doubtful; see the notes after them.", "structure": {"cell": {"a": 4.387, "c": 24.188}, "sites": [["Fr", "4e", 0, 0, 0.1907], ["Ra", "2a", 0, 0, 0], ["Am", "4e", 0, 0, 0.4106], ["O", "2b", 0, 0, 0.5], ["O", "4e", 0, 0, 0.3297], ["O", "8g", 0, 0.5, 0.0839]], "relaxed_in": "r²SCAN", "starting_structure": "a guess, made by putting other elements into another crystal's structure, with its cell estimated from like compounds, by learned potentials and a fit to DFT's volumes"}, "values": {"electron_mass_mₑ": 3.9, "electron_masses_by_direction_mₑ": {"in the ab plane": 2.6, "along c": "over 50"}, "electron_density_of_states_mass_mₑ": 19, "effective_density_of_conduction_states_at_300_K_per_cm3": 2e+21, "distance_to_the_next_conduction_band_of_its_spin_eV": 0.0, "hole_mass_mₑ": 4.9, "hole_masses_by_direction_mₑ": {"in the ab plane": 3.3, "along c": "over 50"}, "hole_density_of_states_mass_mₑ": 9.9, "effective_density_of_valence_states_at_300_K_per_cm3": 7.8e+20, "distance_to_the_next_valence_band_of_its_spin_eV": 0.0}, "ground_state": {"method": "r²SCAN", "program": "dft", "energy_above_hull_meV_per_atom": 0, "magnetic_order": "antiferromagnetic"}, "notes_on_the_results": {"notes": ["Electrons: 2.61 mₑ in the ab plane and 1000 along c, with a harmonic mean of 3.90. Their density-of-states mass, with all bands and valleys, is 18.6 mₑ. Two bands of one spin meet at the edge, to within 5 meV.", "Holes: 3.33 mₑ in the ab plane and 110 along c, with a harmonic mean of 4.91. Their density-of-states mass, with all bands and valleys, is 9.87 mₑ. At the edge's own wavevector, the next band of its spin lies 0.05 eV lower. Among the states within 0.1 eV of the edge, that vertical distance falls to zero.", "The gap of these bands, 1.14 eV, is well under HSE06's, 2.73, so their edges may be other states than the real ones, or have other shapes.", "The magnetic cell is twice as large as the crystal's primitive cell. That folds the bands, so the next band can be the same one, brought from another wavevector.", "The remaining notes are on the crystal's structure and ground state.", "The ground state's band edges weren't searched for again with spin–orbit coupling, so its gap with that may be too wide."], "on_the_method": {"known_error": "We have no test on magnets or on bands as narrow as its electrons' and holes', whose masses depend strongly on the functional, and whose real carriers often hop as small polarons."}}, "run_times": {"this_property": ["r²SCAN single point with band energies, 6 runs (24 atoms, 100 k-points, spin-polarised): from 61 s (bands at 2 k-points) to 6.4 min (bands at 320 k-points) on 16 vCPUs (Intel Xeon), summing to 26 min.", "BoltzTraP2, band interpolation and Boltzmann transport (24 atoms, 26 bands, 462 irreducible k-points): 7 s on 4 vCPUs (AMD EPYC).", "Together these used 6.9 vCPU-hours."]}}